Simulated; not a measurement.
{"formula": "KBiP2S6", "space_group": "P2_1", "property": "effective masses", "method": {"name": "r²SCAN without spin–orbit coupling or phonons, as the bare bands' conductivity masses, averaged over each edge's carriers at 300 K", "program": "The DFT code and BoltzTraP2 26.3.1"}, "notes": ["A carrier's mass is the harmonic mean over directions.", "The distance to the next band is the least at one k-point, among the states within 0.1 eV of the edge.", "Spin–orbit coupling on its heavy atoms can change the masses markedly.", "Coordinates of k are in the reciprocal axes of the conventional cell.", "The remaining notes are on the crystal's structure and ground state.", "Without spin–orbit coupling, the gap in r²SCAN of a compound of Pb, Bi or Po can be far wider than the real one, as it is in PbTe and Bi₂Te₃.", "With spin–orbit coupling a gap in r²SCAN is usually too narrow, so it needn't be nearer the real one than the gap without."], "caution": "Some of these results are doubtful; see the notes after them.", "values": {"electron_mass_mₑ": 5.0, "electron_masses_by_direction_mₑ": {"along b": 2.4, "at 2° from a": 6.6, "at 2° from the normal to the ab plane": 28}, "electron_density_of_states_mass_mₑ": 8.1, "effective_density_of_conduction_states_at_300_K_per_cm3": 5.7e+20, "conduction_bottom_at": "near k = (0.3, 0, 0.39)", "distance_to_the_next_conduction_band_eV": 0.03, "hole_mass_mₑ": 2.0, "hole_masses_by_direction_mₑ": {"at 17° from c": 1.2, "at 17° from the normal to the bc plane": 2.1, "along b": 5.3}, "hole_density_of_states_mass_mₑ": 2.2, "effective_density_of_valence_states_at_300_K_per_cm3": 8.3e+19, "valence_top_at": "zone-boundary point k = (0.5, 0, 0)", "distance_to_the_next_valence_band_eV": 0.05}, "structure": {"cell": {"a": 6.69, "b": 7.551, "c": 9.942, "beta": 92.17}, "sites": [["K", "2a", 0.1981, 0, 0.0022], ["Bi", "2a", 0.2931, 0.7408, 0.485], ["P", "2a", 0.187, 0.2894, 0.328], ["P", "2a", 0.2977, 0.5121, 0.2013], ["S", "2a", 0.0741, 0.7033, 0.7521], ["S", "2a", 0.0901, 0.7032, 0.2291], ["S", "2a", 0.1549, 0.4026, 0.5152], ["S", "2a", 0.3265, 0.4279, 0.0159], ["S", "2a", 0.407, 0.1005, 0.3288], ["S", "2a", 0.4492, 0.0897, 0.69]], "relaxed_in": "r²SCAN", "starting_structure": "a measured one from the Crystallography Open Database"}, "ground_state": {"method": "r²SCAN", "program": "dft", "energy_above_hull_meV_per_atom": 0, "magnetic_order": "none"}, "notes_on_the_results": {"on_the_method": {"known_error": "We have no test on bands as narrow as its electrons', whose masses depend strongly on the functional, and whose real carriers often hop as small polarons."}}, "run_times": {"this_property": ["r²SCAN single point with band energies, 5 runs (20 atoms, 24 k-points): from 15 s (bands at 39 k-points) to 2.9 min (bands at 320 k-points) on 16 vCPUs, summing to 8.2 min.", "r²SCAN single point with band energies (20 atoms, 24 k-points, bands at 1 k-point): 23 s on 4 vCPUs (AMD EPYC).", "BoltzTraP2, band interpolation and Boltzmann transport (20 atoms, 9 bands, 526 irreducible k-points): 8 s on 4 vCPUs (AMD EPYC).", "Together these used 2.2 vCPU-hours."]}}